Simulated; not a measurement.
{"formula": "Sr3ScTi2O9", "space_group": "P-3m1", "property": "magnetic ground state among collinear orders", "method": {"name": "r²SCAN", "program": "dft", "known_error": "On oxides and halides that come out as metals without a U in our tests, it told rightly whether a magnet has a net moment or is an antiferromagnet in 25 of 44, and gave moments to 32 of 38 that have no magnetic order. Its competing phases and elements may have used any of our builds. Put on one zero, their energies agreed within 0.13 meV per atom in nine of ten, but about one magnetic run in fifty ended in another state."}, "notes": ["The moments are spins alone, and a site's is that within a sphere whose radius is about 0.4 of its atom's shortest bond.", "A label such as O1 counts that element's sites, in the structure's order.", "r²SCAN can give a metal moments that are too large, or that the real one lacks, and can choose the wrong order."], "caution": "Some of these results are doubtful; see the notes after them.", "structure": {"cell": {"a": 5.615, "c": 6.89}, "sites": [["Sr", "1a", 0, 0, 0], ["Sr", "2d", "1/3", "2/3", 0.3293], ["Sc", "1b", 0, 0, 0.5], ["Ti", "2d", "1/3", "2/3", 0.8314], ["O", "3e", 0.5, 0, 0], ["O", "6i", 0.1716, 0.8284, 0.6752]], "relaxed_in": "r²SCAN", "starting_structure": "a calculated one from the Alexandria database"}, "values": {"magnetic_order": "ferromagnetic", "kind_of_order_is_decided_in_this_method": false, "net_moment_μB_per_formula_unit": 0.99, "magnetisation_T": 0.062, "site_moments_μB": {"O1": 0.14, "O2": 0.11}, "spin_polarisation_at_fermi_level_percent": -73, "list_of_orders": [{"order": "parallel spins", "energy_meV_per_magnetic_atom": 0}, {"order": "no moments", "energy_meV_per_magnetic_atom": 2.8}]}, "ground_state": {"method": "r²SCAN", "program": "dft", "energy_above_hull_meV_per_atom": 38}, "notes_on_the_results": {"notes": ["By their coarse meshes of k-points, the list's energies can be several meV off.", "The polarisation is averaged over about 0.1 eV, and is negative since it favours the minority spin.", "The magnetic order is undecided, since the lowest states are too close to rank with confidence. One of them has no moments, and the values are for another.", "No state is clearly lower than this one, of those found from seven collinear starts. The list's distances and energies, per O, are from rougher runs with fewer k-points, on the structure relaxed from parallel spins. With the full k-points, and relaxed only where that promised a gain, the best other state lies 1.7 meV per O higher. One rougher run, whose opposed spins are slight within the atomic spheres, ended 1.9 meV per O above parallel spins, and isn't counted among the other states.", "The ground state's Fermi level lies about 0.3 eV below a gap of about 2.8 eV, with 1 hole between them for every 15 atoms. The majority spin has a gap of 3.18 eV, with the Fermi level within 0.05 eV of its lower edge. The crystal's carriers and moments are those of holes in its anions' p bands. A functional without exact exchange spreads such holes too far, and so can a hybrid on the same symmetric structure. A real crystal would probably trap them, on single anions or in bonds between two, and not be a magnetic metal."]}}